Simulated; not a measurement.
{"formula": "MgCr2O4", "space_group": "Fd-3m", "property": "relaxed structure and ground state", "method": {"name": "vdW-DF3-opt2", "program": "VASP 6.6.1", "in_general": "The crystal is relaxed with density functional theory in VASP, a plane-wave PAW code, using vdW-DF3-opt2, a nonlocal van der Waals functional, with spin. DFT starts from a learned potential's guess (PET-MAD or PET-OMat) where that lies near the starting structure, and from the starting structure too where the guess goes far. A few collinear magnetic orders are tried wherever a moment survives, and the relaxation keeps the starting symmetry unless such an order lowers it. All this is at 0 K, for perfectly ordered crystals, without zero-point energy, spin–orbit coupling or a Hubbard U. VASP gives the energies, forces and stresses, and our own optimiser moves the atoms and the cell, with the stress corrected for the finite cutoff.", "caveats": ["This functional's exchange is a GGA's, which makes a magnetic insulator's gap far too narrow, or closes it. In our test rev-vdW-DF2 gave NiCl₂ 1.0 eV, where HSE06 gave 4.2."]}, "notes": ["This functional's exchange is a GGA's, which makes a magnetic insulator's gap far too narrow, or closes it. In our test rev-vdW-DF2 gave NiCl₂ 1.0 eV, where HSE06 gave 4.2."], "structure": {"origin_choice": 2, "cell": {"a": 8.33}, "sites": [["Mg", "8a", 0.125, 0.125, 0.125], ["Cr", "16d", 0.5, 0.5, 0.5], ["O", "32e", 0.261, 0.261, 0.261]], "relaxed_in": "vdW-DF3-opt2", "starting_structure": "a measured one from the Crystallography Open Database", "before_relaxation": {"space_group": "Fd-3m", "origin_choice": 2, "cell": {"a": 8.327}, "sites": [["Mg", "8a", 0.125, 0.125, 0.125], ["Cr", "16d", 0.5, 0.5, 0.5], ["O", "32e", 0.2589, 0.2589, 0.2589]]}}, "values": {"volume_Å3_per_atom": 10.32, "density_g_per_cm3": 4.42, "formation_energy_eV_per_atom": -2.402, "band_gap_eV": 1.71, "least_direct_gap_eV": 1.71, "magnetic_order": "antiferromagnetic", "net_spin_moment_μB_per_formula_unit": 0.0, "largest_atomic_spin_moment_μB": 2.33}, "measured": ["Measured at an unlisted temperature: a = 8.329 Å (Tarantino et al., IUCrJ, 2016; COD 1543900). The relaxed volume is the same. In the measured cell, the relaxed fractional coordinates put every atom within 0.01 Å of its measured place.", "The calculation began from the structure of COD 1533115 (Ehrenberg et al., Powder Diffraction 17, 230, 2002)."], "notes_on_the_results": {"notes": ["Relaxed MgCr₂O₄: space group Fd-3m, 14 atoms in the primitive cell, 10.32 Å³ per atom, 4.42 g/cm³", "Neighbours: Mg has 4 O at 1.96 Å [MgO₄ tetrahedron]. Cr has 6 O at 2.00 Å [CrO₆ octahedron, angles 85 to 95°]. O has 1 Mg at 1.96 Å and 3 Cr at 2.00 Å. The shortest Cr–Cr distance is 2.95 Å, Mg–Cr 3.45 Å and Mg–Mg 3.61 Å.", "Formation energy: −2.402 eV per atom, from hcp Mg (space group P6_3/mmc), antiferromagnetic bcc Cr (space group Im-3m) and O₂ molecules.", "Magnetism: antiferromagnetic, with no net moment. Spins are opposed in 2/3 of the Cr–Cr pairs at 2.95 Å. The spins form (210) layers 0.9 Å apart, two up and two down. The moments within atomic spheres, whose radii are about 0.4 of each atom's shortest bond and so grow with it, are Cr ±2.33 μB.", "This is the lowest state found from six collinear starts. On the structure relaxed from parallel spins, rougher runs with fewer k-points give the states these energies in meV per Cr, by the share of Cr–Cr pairs that are opposed: this order (2/3 at 2.96 Å and 1/3 at 5.12 Å), −64; 2/3 at 2.96 Å and 2/3 at 5.12 Å, −60; half at 2.96 Å and half at 5.12 Å, −46; 1/3 at 2.96 Å and 2/3 at 5.12 Å, −34; parallel, 0. With each relaxed and with the full k-points, this state lies 74 meV per Cr below parallel spins. The list leaves out the state without moments, which lies at +1226.", "This order strains the crystal by up to 0.7% and shifts atoms by up to 0.02 Å, which is averaged out in the structure above.", "Band gap (vdW-DF3-opt2): 1.71 eV, direct. That is in the zone of the magnetic cell, which is twice as large as the crystal's primitive cell and folds its bands."]}, "run_times": {"this_calculation": ["The learned potential PET-OMat, first guess at the structure, which DFT may not use (14 atoms): 10 s on 4 vCPUs (Intel Xeon).", "VASP, vdW-DF3-opt2 single point, 7 runs (14 atoms): from 33 s (4×4×4 k-mesh, light settings) to 89 s (128 k-points, spin-polarised) on 16 vCPUs (AMD EPYC), summing to 7.2 min.", "VASP, vdW-DF3-opt2 single point, 4 runs (28 atoms, spin-polarised): from 2.0 min (32 k-points, light settings) to 4.3 min (64 k-points) on 32 vCPUs (AMD EPYC), summing to 11 min.", "The learned potential PET-OMat, finite-difference Hessian to precondition DFT's relaxation, 4 runs: from 7 s (14 atoms) to 11 s (28 atoms) on 4 vCPUs (Intel Xeon), summing to 37 s.", "VASP, vdW-DF3-opt2 relaxation, 2 runs (14 atoms, spin-polarised, 3 steps): 2.2 min (3×3×3 k-mesh) and 3.7 min (4×4×4 k-mesh) on 16 vCPUs.", "VASP, vdW-DF3-opt2 relaxation, 2 runs (28 atoms, 3×3×3 k-mesh, spin-polarised, 4 steps): 4.9 to 6.2 min each on 32 vCPUs (AMD EPYC).", "VASP, vdW-DF3-opt2 single point with band energies (28 atoms, 64 k-points, bands at 83 k-points, spin-polarised): 16 min on 32 vCPUs (Intel Xeon).", "Together these used 24 vCPU-hours."]}}